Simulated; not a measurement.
{"formula": "NaSm3SiS7", "space_group": "P6_3", "property": "piezoelectric response", "method": {"name": "r²SCAN, from the Berry phases and stresses of strained cells, the Born charges and the vibrations at Γ, at 0 K", "program": "our DFT code", "known_error": "In our tests of r²SCAN on three crystals like wurtzite, d₃₃ was 2 to 20% from the measured one, and a soft crystal's coefficients, or those whose electrons' and atoms' parts largely cancel, can be much further off; none of those tests used our PAW files with 4f in the core."}, "notes": ["The coefficients are the independent ones of one domain, in Voigt's notation, with x along a and y in the plane of a and b. e is for a held strain, and d for a free crystal. Both change sign in the inverted crystal.", "The remaining notes are on the crystal's structure and ground state.", "Sm is calculated as trivalent, with its 4f electrons held in the core, so their moment and levels are left out. Its PAW file is pslibrary's, regenerated with an added f projector that was set by agreement with VASP.", "Sm's empty 4f level may really lie below the conduction band, and narrow the gap.", "The gap in r²SCAN is usually too narrow, unless a real 4f level lies inside it."], "structure": {"cell": {"a": 10.153, "c": 5.735}, "sites": [["Na", "2a", 0, 0, 0], ["Sm", "6c", 0.1255, 0.3609, 0.2697], ["Si", "2b", "1/3", "2/3", 0.8582], ["S", "2b", "1/3", "2/3", 0.4918], ["S", "6c", 0.0898, 0.2585, 0.7488], ["S", "6c", 0.1129, 0.5901, 0.0045]], "relaxed_in": "r²SCAN", "starting_structure": "a calculated one from the Materials Project"}, "values": {"largest_longitudinal_e_C_per_m2": 1.15, "largest_longitudinal_d_pC_per_N": 20.3, "largest_shear_d_pC_per_N": 24.1, "size_of_hydrostatic_d_pC_per_N": 1.4, "largest_longitudinal_g_mV_m_per_N": 108, "largest_thickness_coupling_k2_percent": 7.2, "largest_shear_thickness_coupling_k2_percent": 8.8, "largest_clamped_film_e31f_C_per_m2": 0.96, "largest_harvesting_figure_GPa": 5.4, "e_C_per_m2": {"e14": -0.13, "e15": -0.24, "e31": -0.38, "e33": 1.15}, "d_pC_per_N": {"d14": -2.9, "d15": -5.4, "d31": -9.5, "d33": 20.3}, "elastic_constants_GPa": {"C11": 119, "C12": 38.6, "C13": 54.9, "C33": 108, "C44": 43.9}}, "ground_state": {"method": "r²SCAN", "program": "our DFT code", "energy_above_hull_meV_per_atom": 24, "magnetic_order_without_4f_moments": "none"}, "notes_on_the_results": {"notes": ["The longitudinal e is largest in size along c, at +1.15 C/m². Of that, +0.15 comes from the electrons with the atoms held, and +1.00 from the atoms' shifts, to which the vibration at 122 cm⁻¹ (60% S, 25% Na and 13% Sm, by kinetic energy) gives +0.77.", "A plate's most nearly longitudinal thickness vibration has a coupling k² of up to 7.2%, with the plate's normal along c. Along it, the static permittivity with the cell held is 17.9, and the stiffness against stretching is 108 GPa. A shear thickness vibration's k² is up to 8.8%, with the normal along any direction 34° from c. Its motion is along (x, y, z) = (0.79, −0.03, −0.61) if the normal lies between x and z, with an e of 0.66 C/m² in size and a stiffness at zero field of 30.8 GPa. The static permittivity along that normal is 16.6.", "In a film that its substrate holds in the plane, the transverse coefficient e₃₁,f, which is the charge on its faces for a stretch in the plane, is up to 0.96 C/m² in size, with the film's normal along c. With that normal, e₃₁,f is −0.96 C/m² for any stretch in the plane. Of the −0.96, −0.13 comes from the electrons with the atoms held, and −0.83 from the atoms' shifts. The harvesting figure e₃₁,f²/ε is up to 5.4 GPa, with the normal along c, where the film's relative permittivity is 19.3.", "In size, the largest longitudinal d is 20.3 pC/N, along c. The largest voltage coefficient g of a plate with electrodes on its faces, which is d over the free crystal's permittivity, both along its normal, is 108 mV m/N, along c. The largest shear coefficient of any cut is 24.1 pC/N in size, with the field along any direction 34° from c, and the shear in a plane that contains the field. The hydrostatic coefficient, which is the polarisation that an equal pressure on all sides gives, is 1.4 pC/N in size. For a field along the polar axis, in whichever sense gives the larger result, the least of the three principal strain coefficients is −9.5 pC/N."]}, "run_times": {"this_property": ["Our DFT code, r²SCAN DFPT Γ-point phonons, permittivity and Born charges with their ground state (24 atoms, 45 k-points, 96-point k-mesh for the field's response in a reduced basis): 14 min on 16 vCPUs (AMD EPYC).", "Our DFT code, r²SCAN single point with Berry-phase polarisation, 3 runs (24 atoms, 45 k-points): 34 to 39 s each on 4 vCPUs (AMD EPYC), summing to 1.8 min.", "Our DFT code, r²SCAN single point with Berry-phase polarisation, 2 runs (24 atoms, 45 k-points): 24 s each on 16 vCPUs (AMD EPYC).", "Together these used 4.2 vCPU-hours."]}}